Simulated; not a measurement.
{"formula": "CsAl(SeO4)2", "space_group": "C2/m", "property": "effective masses", "method": {"name": "r²SCAN without spin–orbit coupling or phonons, as the bare bands' conductivity masses, averaged over each edge's carriers at 300 K", "program": "The DFT code and BoltzTraP2 26.3.1", "known_error": "We have no test on bands as narrow as its holes', whose masses depend strongly on the functional, and whose real carriers often hop as small polarons, while in our tests the electrons' masses of 12 semiconductors were 8% off HSE06's."}, "notes": ["A carrier's mass is the harmonic mean over directions.", "The distance to the next band is the least at one k-point, among the states within 0.1 eV of the edge.", "Values are capped at 50 mₑ. A heavier mass is only rough, and the interpolation's noise can make it far too light.", "Coordinates of k are in the reciprocal axes of the conventional cell.", "The remaining notes are on the crystal's structure and ground state.", "The gap in r²SCAN is typically 20 to 30% too narrow, by our tests."], "structure": {"cell": {"a": 8.281, "b": 5.298, "c": 8.78, "beta": 96.19}, "sites": [["Cs", "2a", 0, 0, 0], ["Al", "2c", 0, 0, 0.5], ["Se", "4i", 0.3744, 0, 0.675], ["O", "4i", 0.2265, 0, 0.5348], ["O", "4i", 0.3201, 0, 0.8462], ["O", "8j", 0.0097, 0.2494, 0.3439]], "relaxed_in": "r²SCAN", "starting_structure": "a calculated one from the Open Quantum Materials Database"}, "values": {"electron_mass_mₑ": 0.63, "electron_masses_by_direction_mₑ": {"along b": 0.47, "at 11° from a": 0.67, "at 11° from the normal to the ab plane": 0.85}, "electron_density_of_states_mass_mₑ": 0.63, "effective_density_of_conduction_states_at_300_K_per_cm3": 1.3e+19, "conduction_bottom_at": "Γ", "distance_to_the_next_conduction_band_eV": 0.89, "hole_mass_mₑ": 3.6, "hole_masses_by_direction_mₑ": {"along b": 1.3, "at 13° from a": 18, "at 13° from the normal to the ab plane": "over 50"}, "hole_density_of_states_mass_mₑ": 6.9, "effective_density_of_valence_states_at_300_K_per_cm3": 4.5e+20, "valence_top_at": "zone-boundary point k = (1, 0, 0)", "distance_to_the_next_valence_band_eV": 0.16}, "ground_state": {"method": "r²SCAN", "program": "dft", "energy_above_hull_meV_per_atom": 0, "magnetic_order": "none"}, "notes_on_the_results": {"notes": ["Holes, whose edge lies at the zone-boundary point k = (1, 0, 0): 1.30 mₑ along b, 18.4 at 13° from a and 76 at 13° from the normal to the ab plane, with a harmonic mean of 3.58. Their density-of-states mass, with all bands and valleys, is 6.88 mₑ. At the edge's own wavevector, the next band lies 0.45 eV lower. Among the states within 0.1 eV of the edge, that vertical distance falls to about 0.16 eV."]}, "run_times": {"this_property": ["r²SCAN single point with band energies (12 atoms, 50 k-points, bands at 82 k-points): 10 s on 4 vCPUs (Intel Xeon).", "r²SCAN single point with band energies, 4 runs (12 atoms, 50 k-points): from 8 s (bands at 278 k-points) to 19 s (bands at 320 k-points) on 16 vCPUs (Intel Xeon), summing to 53 s.", "BoltzTraP2, band interpolation and Boltzmann transport (12 atoms, 4 bands, 578 irreducible k-points): 6 s on 4 vCPUs (Intel Xeon).", "Together these used 15 vCPU-minutes."]}}